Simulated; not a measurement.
{"formula": "Y3IrO7", "space_group": "P2_1/m", "property": "electric field gradients and quadrupole couplings", "method": {"name": "r²SCAN", "program": "dft", "known_error": "These runs use the DFT code's usual PAW data, as the ground state did."}, "notes": ["The gradients are for atoms at rest. Vzz is the tensor's principal value of largest size. A coupling is the size of eQVzz/h, for the isotope's tabulated quadrupole moment Q (Stone, IAEA, INDC(NDS)-0833, 2021). A site's number counts its element's sites in the structure's order.", "Spin–orbit coupling is left out, which can move the gradients at and beside Ir. In our tests it moved some heavy elements' by next to nothing, and Bi's in Bi₂Se₃ by over half.", "The gradients are those of the magnetic state, whose order, uneven filling of the orbitals or slight distortion can give a site a gradient or an asymmetry that the structure's symmetry forbids. Where it makes a site's atoms differ, the largest is given. An NQR line leaves out the hyperfine field of that order, which would split it.", "The gradient at Ir depends on how its open d shell is filled, which spin–orbit coupling, left out here, can change. In our tests on four salts of Fe with nearly degenerate d orbitals, the splittings were mostly 1.6 to 3 times too large.", "The remaining notes are on the crystal's structure and ground state.", "The magnetic orders were compared without spin–orbit coupling, which is strong on Ir, and can change which is lowest.", "r²SCAN can choose the wrong magnetic order, or give one to a crystal that really has none."], "caution": "Some of these results are doubtful; see the notes after them.", "values": {"sites": {"Y1": {"Vzz_1e21_V_per_m2": 14.1, "asymmetry": 0.75}, "Y2": {"Vzz_1e21_V_per_m2": -10.9, "asymmetry": 0.99}, "Y3": {"Vzz_1e21_V_per_m2": 9.57, "asymmetry": 0.94}, "Ir": {"Vzz_1e21_V_per_m2": 21.7, "asymmetry": 0.65, "Vzz_axis": "at 29° to its shortest bond (to O)", "isotope": "191Ir", "quadrupole_coupling_size_MHz": 428, "highest_NQR_line_MHz": 228}, "O1": {"Vzz_1e21_V_per_m2": -1.52, "asymmetry": 0.66, "isotope": "17O", "quadrupole_coupling_size_MHz": 0.942, "highest_NQR_line_MHz": 0.264}, "O2": {"Vzz_1e21_V_per_m2": 9.46, "asymmetry": 0.29, "isotope": "17O", "quadrupole_coupling_size_MHz": 5.86, "highest_NQR_line_MHz": 1.73}, "O3": {"Vzz_1e21_V_per_m2": 1.47, "asymmetry": 1.0, "isotope": "17O", "quadrupole_coupling_size_MHz": 0.908, "highest_NQR_line_MHz": 0.24}, "O4": {"Vzz_1e21_V_per_m2": 5.47, "asymmetry": 0.04, "isotope": "17O", "quadrupole_coupling_size_MHz": 3.38, "highest_NQR_line_MHz": 1.01}, "O5": {"Vzz_1e21_V_per_m2": 8.96, "asymmetry": 0.49, "isotope": "17O", "quadrupole_coupling_size_MHz": 5.55, "highest_NQR_line_MHz": 1.6}}}, "structure": {"cell": {"a": 6.305, "b": 7.321, "c": 6.463, "beta": 109.98}, "sites": [["Y", "2a", 0, 0, 0], ["Y", "2e", 0.0707, 0.25, 0.5175], ["Y", "2e", 0.5177, 0.25, 0.0635], ["Ir", "2d", 0.5, 0, 0.5], ["O", "2e", 0.1475, 0.25, 0.8776], ["O", "2e", 0.4071, 0.25, 0.3964], ["O", "2e", 0.8949, 0.25, 0.1604], ["O", "4f", 0.189, 0.5393, 0.4566], ["O", "4f", 0.4226, 0.5352, 0.1747]], "relaxed_in": "r²SCAN", "starting_structure": "a guess, made by putting other elements into another crystal's structure, and relaxing or resizing it with learned potentials"}, "ground_state": {"method": "r²SCAN", "program": "dft", "energy_above_hull_meV_per_atom": 11, "magnetic_order": "antiferromagnetic"}, "notes_on_the_results": {"notes": ["By Löwdin's projections in the DFT code, Ir's d orbitals hold 6.74 electrons, and dxy + dx²−y² − (dxz + dyz)/2 − dz² is +0.43, with z along the axis of Vzz. These counts move charge from anions to cations, so they compare only between sites with like neighbours, and to about 0.03 electron. A positive imbalance makes Vzz more positive, but uneven p orbitals, which aren't counted, often outweigh it.", "The gradient at Ir is less sure than the known error says.", "Where the asymmetry is near 1, Vzz's sign and axis say little.", "The remaining notes are on the crystal's structure and ground state.", "The crystal's relaxation began in space group Cmcm with 22 atoms in the primitive cell, and didn't keep that symmetry.", "The crystal lies 11 meV per atom above another structure of this formula, one from Alexandria in space group Cmcm.", "Against the structure on which the magnetic orders were first compared, the lowest one's relaxation strains the crystal by up to 1.5% and shifts atoms by up to 0.12 Å.", "Without a U, the gap in r²SCAN of a compound with moments on an open d shell can be several times too narrow.", "By the formula's charges, its Ir has four 5d electrons, and in an octahedron spin–orbit coupling usually leaves such an ion with no moment (J = 0). So the real crystal may well have no moments on Ir, and no order of them. In our tests K₂OsBr₆ and Ba₂YIrO₆ kept their moments even with the coupling, though both are really non-magnetic (Warzanowski et al., doi:10.1103/PhysRevB.108.125120, 2023; and Hammerath et al., arXiv:1707.06027, 2017)."]}, "run_times": {"this_property": ["r²SCAN single point with electric field gradients (44 atoms, 75 k-points, spin-polarised): 88 s on 16 vCPUs (Intel Xeon).", "r²SCAN single point (44 atoms, 75 k-points, spin-polarised): 63 s on 16 vCPUs (AMD EPYC).", "Together these used 40 vCPU-minutes."]}}